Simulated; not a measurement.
{"formula": "RbCdVF6", "space_group": "Imma", "property": "effective masses", "method": {"name": "r²SCAN+U without spin–orbit coupling or phonons, as the bare bands' conductivity masses, averaged over each edge's carriers at 300 K", "program": "The DFT code and BoltzTraP2 26.3.1"}, "notes": ["A carrier's mass is the harmonic mean over directions.", "The distance to the next band is the least at one k-point, among the states within 0.1 eV of the edge.", "The moments are held in their order, which a real crystal may have lost at 300 K. Another order, even of nearly the same energy, can halve or double a heavy mass.", "Values are capped at 50 mₑ. A heavier mass is only rough, and the interpolation's noise can make it far too light.", "These masses can depend strongly on the U, and with the same U two codes differed by a quarter in one of our tests. Real carriers in such a crystal may hop as small polarons, which are left out.", "The remaining notes are on the crystal's structure and ground state.", "In our tests on five chlorides and bromides, the gap in r²SCAN with a U was up to 1.5 eV too narrow. We have tested no fluoride, whose gap may be several eV too narrow.", "r²SCAN+U can choose the wrong magnetic order, or give one to a crystal that really has none."], "caution": "Some of these results are doubtful; see the notes after them.", "values": {"electron_mass_mₑ": "over 50", "electron_masses_by_direction_mₑ": {"along b": "over 50", "along a": "over 50", "along c": "over 50"}, "electron_density_of_states_mass_mₑ": 24, "effective_density_of_conduction_states_at_300_K_per_cm3": 2.9e+21, "distance_to_the_next_conduction_band_of_its_spin_eV": 0.0, "hole_mass_mₑ": 7.4, "hole_masses_by_direction_mₑ": {"along b": 2.8, "along a": 23, "along c": "over 50"}, "hole_density_of_states_mass_mₑ": 7.8, "effective_density_of_valence_states_at_300_K_per_cm3": 5.5e+20, "distance_to_the_next_valence_band_of_its_spin_eV": 0.12}, "structure": {"cell": {"a": 7.39, "b": 7.436, "c": 10.167}, "sites": [["Rb", "4e", 0, 0.25, 0.6516], ["Cd", "4c", 0.25, 0.25, 0.25], ["V", "4a", 0, 0, 0], ["F", "4e", 0, 0.25, 0.3585], ["F", "4e", 0, 0.25, 1.0642], ["F", "16j", 0.1825, -0.0249, 0.1314]], "relaxed_in": "r²SCAN+U (U = 1 eV on V)", "starting_structure": "a calculated one from the Alexandria database"}, "ground_state": {"method": "r²SCAN+U", "program": "dft", "energy_above_hull_meV_per_atom": 23, "magnetic_order": "antiferromagnetic", "kind_of_order_is_decided_in_this_method": false}, "notes_on_the_results": {"notes": ["Electrons: 86 mₑ along b, 310 along a and 14000 along c, with a harmonic mean of 200. Their density-of-states mass, with all bands and valleys, is 23.8 mₑ. At the edge's own wavevector, the next band of its spin lies 0.05 eV higher. Among the states within 0.1 eV of the edge, that vertical distance falls to zero.", "Holes: 2.77 mₑ along b, 22.6 along a and over 6600 along c, with a harmonic mean of 7.41. Their density-of-states mass, with all bands and valleys, is 7.80 mₑ. At the edge's own wavevector, the next band of its spin lies 0.27 eV lower. Among the states within 0.1 eV of the edge, that vertical distance falls to about 0.12 eV.", "The gap of these bands, 1.89 eV, is well under HSE06's, 3.63, but HSE06 can overstate the gaps of such compounds, so either may be the nearer.", "The magnetic cell is twice as large as the crystal's primitive cell. That folds the bands, so the next band can be the same one, brought from another wavevector.", "The remaining notes are on the crystal's structure and ground state.", "The crystal's relaxation moved far from the starting structure.", "The magnetic order is undecided, since the lowest states are too close to rank with confidence."], "on_the_method": {"known_error": "We have no test on magnets or on bands as narrow as its electrons' and holes', whose masses depend strongly on the functional and the U, and whose real carriers often hop as small polarons."}}, "run_times": {"this_property": ["r²SCAN+U single point with band energies, 6 runs (36 atoms, 64 k-points, spin-polarised): from 40 s (bands at 26 k-points) to 3.8 min (bands at 320 k-points) on 16 vCPUs, summing to 11 min.", "BoltzTraP2, band interpolation and Boltzmann transport (36 atoms, 14 bands, 247 irreducible k-points): 3 s on 4 vCPUs (AMD EPYC).", "Together these used 3.0 vCPU-hours."]}}